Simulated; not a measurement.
{"formula": "La2Co4GeSi3", "space_group": "P4mm", "property": "electric field gradients and quadrupole couplings", "method": {"name": "r²SCAN", "program": "dft", "known_error": "In our tests on 74 crystals, none a known magnet or with a U, 83 quadrupole couplings lay typically 10% from the measured ones, but small ones can be far off, and in four salts with nearly degenerate d orbitals Fe's Mössbauer splittings were mostly 1.6 to 3 times too large."}, "notes": ["The gradients are for atoms at rest. Vzz is the tensor's principal value of largest size. A coupling is the size of eQVzz/h, for the isotope's tabulated quadrupole moment Q (Stone, IAEA, INDC(NDS)-0833, 2021). A site's number counts its element's sites in the structure's order.", "The gradients are those of the magnetic state, whose order, uneven filling of the orbitals or slight distortion can give a site a gradient or an asymmetry that the structure's symmetry forbids. Where it makes a site's atoms differ, the largest is given. An NQR line leaves out the hyperfine field of that order, which would split it.", "The remaining notes are on the crystal's structure and ground state.", "r²SCAN puts the magnetic metals Cr, Fe and Co too low in energy beside many of their compounds, so one that has been made can seem unstable, most of all where that element is among its competing phases.", "r²SCAN can give a metal moments that are too large, or that the real one lacks, and can choose the wrong order."], "caution": "The crystal's structure or ground state is in some doubt; see the notes after the results.", "values": {"sites": {"La1": {"Vzz_1e21_V_per_m2": -6.94, "asymmetry": 0.05, "isotope": "139La", "quadrupole_coupling_size_MHz": 34.6, "highest_NQR_line_MHz": 7.41}, "La2": {"Vzz_1e21_V_per_m2": -6.18, "asymmetry": 0.1, "isotope": "139La", "quadrupole_coupling_size_MHz": 30.8, "highest_NQR_line_MHz": 6.59}, "Co1": {"Vzz_1e21_V_per_m2": -3.66, "asymmetry": 0.48, "Vzz_axis": "along c", "isotope": "59Co", "quadrupole_coupling_size_MHz": 37.1, "highest_NQR_line_MHz": 7.77}, "Co2": {"Vzz_1e21_V_per_m2": -2.76, "asymmetry": 0.71, "Vzz_axis": "along c", "isotope": "59Co", "quadrupole_coupling_size_MHz": 28.1, "highest_NQR_line_MHz": 5.69}, "Ge": {"Vzz_1e21_V_per_m2": 8.39, "asymmetry": 0.12, "isotope": "73Ge", "quadrupole_coupling_size_MHz": 39.8, "highest_NQR_line_MHz": 6.62}, "Si1": {"Vzz_1e21_V_per_m2": 3.93, "asymmetry": 0.1}, "Si2": {"Vzz_1e21_V_per_m2": 3.38, "asymmetry": 0.12}, "Si3": {"Vzz_1e21_V_per_m2": 3.68, "asymmetry": 0.12}}}, "structure": {"cell": {"a": 4.041, "c": 10.096}, "sites": [["La", "1a", 0, 0, 0], ["La", "1b", 0.5, 0.5, 0.4965], ["Co", "2c", 0.5, 0, 0.2481], ["Co", "2c", 0.5, 0, 0.7543], ["Ge", "1a", 0, 0, 0.6359], ["Si", "1a", 0, 0, 0.3529], ["Si", "1b", 0.5, 0.5, 0.1406], ["Si", "1b", 0.5, 0.5, 0.8595]], "relaxed_in": "r²SCAN", "starting_structure": "a guess, made by putting other elements into another crystal's structure, and relaxing or resizing it with learned potentials"}, "ground_state": {"method": "r²SCAN", "program": "dft", "energy_above_hull_meV_per_atom": 2, "magnetic_order": "antiferromagnetic"}, "notes_on_the_results": {"notes": ["By Löwdin's projections, Co1's d orbitals hold 7.95 electrons, and dxy + dx²−y² − (dxz + dyz)/2 − dz² is −0.18, with z along the axis of Vzz; Co2's d orbitals hold 7.94 electrons, and dxy + dx²−y² − (dxz + dyz)/2 − dz² is −0.15, with z along the axis of Vzz. These counts move charge from anions to cations, so they compare only between sites with like neighbours, and to about 0.03 electron. A positive imbalance makes Vzz more positive, but uneven p orbitals, which aren't counted, often outweigh it.", "At La1, La2, Ge, Si1, Si2 and Si3, a coarser mesh of k-points may change the gradient by up to a quarter, or by 0.04 × 10²¹ V/m² where it is small.", "The remaining notes are on the crystal's structure and ground state.", "In its magnetic order, a distortion strains the crystal by up to 1.2%, which is averaged out in the structure that is given."]}, "run_times": {"this_property": ["r²SCAN single point with electric field gradients, 2 runs (20 atoms, spin-polarised): 2.3 min (280 k-points) and 4.9 min (630 k-points) on 16 vCPUs (AMD EPYC).", "r²SCAN single point (20 atoms, 288 k-points, spin-polarised): 3.4 min on 16 vCPUs (AMD EPYC).", "Together these used 2.8 vCPU-hours."]}}